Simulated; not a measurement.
{"formula": "Sc2MnRu3", "space_group": "P6_3/mmc", "property": "relaxed structure and formation energy", "method": {"name": "r²SCAN", "program": "dft", "known_error": "On magnetic metals in our tests, it missed measured formation enthalpies by 0.08 eV per atom and volumes by 2% on average. Its competing phases and elements may have used any of our builds. Put on one zero, their energies agreed within 0.13 meV per atom in nine of ten, but about one magnetic run in fifty ended in another state."}, "notes": ["A learned potential took the relaxation's first steps, and DFT finished it. No distortion of lower symmetry was looked for, except any that an order of spins or orbitals brings, so the crystal may be unstable against one.", "The hull is built from a list of measured and predicted phases of these elements, in the same method. Most of those were relaxed by a learned potential and then loosely by DFT, which in a few left the potential's cell as it was.", "In our tests the cohesive energies of 22 transition metals missed by 0.4 eV per atom on average, and a compound carries its elements' errors in proportion.", "The states at the Fermi level are averaged over about 0.1 eV.", "The formation energy is relative to hcp Sc (ferromagnetic in r²SCAN, unlike the real metal; the moments lower that metal by about 40 meV per Sc atom), antiferromagnetic δ-Mn (lower in r²SCAN than its usual form) and hcp Ru.", "Our list of phases has no other structure of this formula, so none was compared.", "r²SCAN can give a metal moments that are too large, or that the real one lacks, and can choose the wrong order."], "caution": "Some of these results are doubtful; see the notes after them.", "values": {"formation_energy_eV_per_atom": -0.398, "energy_above_hull_meV_per_atom": 19, "cohesive_energy_eV_per_atom": 5.43, "band_gap_eV": 0.0, "states_at_fermi_level_per_eV_per_atom": 0.94, "unenhanced_sommerfeld_coefficient_mJ_per_K2_per_mol_of_atoms": 2.21, "density_g_per_cm3": 7.73, "volume_Å3_per_atom": 16.05, "magnetic_order": "antiferromagnetic", "kind_of_order_is_decided_in_this_method": true, "net_moment_μB_per_formula_unit": 0.0, "dimensions_of_bonding": 3, "is_polar": false, "nearest_neighbours_Å": {"Ru–Ru": 2.52, "Mn–Ru": 2.57, "Sc–Sc": 2.98}, "neighbours": {"Sc": "4 Sc (1 at 2.98 and 3 at 3.21 Å), 9 Ru (3 at 2.99 and 6 at 3.00 Å) and 3 Mn at 3.06 Å", "Mn": "6 Ru at 2.57 Å and 6 Sc at 3.06 Å [icosahedron]", "Ru": "4 Ru (2 at 2.52 and 2 at 2.69 Å), 2 Mn at 2.57 Å and 6 Sc (2 at 2.99 and 4 at 3.00 Å) [icosahedron]"}, "lowest_mixture_of_other_formulas": [{"formula": "ScRu", "space_group": "Pm-3m", "share_of_atoms": 0.444, "formation_energy_eV_per_atom": -0.559, "structure_is_from": "the Materials Project"}, {"formula": "ScRu2", "space_group": "P6_3/mmc", "share_of_atoms": 0.333, "formation_energy_eV_per_atom": -0.404, "structure_is_from": "the Materials Project"}, {"formula": "Mn3Ru", "space_group": "P4/mmm", "share_of_atoms": 0.222, "formation_energy_eV_per_atom": -0.151, "structure_is_from": "our own calculations"}], "energy_above_that_mixture_meV_per_atom": 19}, "structure": {"cell": {"a": 5.209, "c": 8.196}, "sites": [["Sc", "4f", "1/3", "2/3", 0.068], ["Mn", "2a", 0, 0, 0], ["Ru", "6h", 0.8281, 0.6562, 0.25]], "relaxed_in": "r²SCAN", "before_relaxation": {"source": "a calculated one from the Alexandria database", "space_group": "P6_3/mmc", "cell": {"a": 5.212, "c": 8.212}, "sites": [["Sc", "4f", "1/3", "2/3", 0.0657], ["Mn", "2a", 0, 0, 0], ["Ru", "6h", 0.8295, 0.659, 0.25]]}}, "notes_on_the_results": {"notes": ["A non-collinear magnetic order, of which none was calculated, is likely to be lower.", "In its magnetic order, a distortion shifts atoms by up to 0.02 Å, which is averaged out in the structure that is given."]}, "run_times": {"relaxation_and_ground_state": ["The learned potential PET-OMat, first guess at the structure, which DFT may not use (12 atoms): 11 s on 4 vCPUs (AMD EPYC).", "r²SCAN single point, 3 runs (12 atoms, spin-polarised): from 15 s (75 k-points) to 30 s (384 k-points, light settings) on 4 vCPUs (AMD EPYC), summing to 69 s.", "r²SCAN single point, 9 runs (spin-polarised): from 10 s (12 atoms, 320 k-points, light settings) to 65 s (24 atoms, 256 k-points, light settings) on 16 vCPUs (AMD EPYC), summing to 4.4 min.", "r²SCAN relaxation, 3 runs (spin-polarised): from 14 s (12 atoms, 245 k-points, 5 steps) to 56 s (24 atoms, 108 k-points, 6 steps) on 16 vCPUs (AMD EPYC), summing to 85 s.", "r²SCAN single point with band energies (24 atoms, 224 k-points, bands at 135 k-points, spin-polarised): 99 s on 16 vCPUs (AMD EPYC).", "Together these used 2.1 vCPU-hours."]}}